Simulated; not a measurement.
{"formula": "LiTl(CO3)2", "space_group": "R-3", "property": "electric field gradients and quadrupole couplings", "method": {"name": "r²SCAN", "program": "dft", "known_error": "In our tests on 74 crystals, 83 quadrupole couplings of various elements lay typically 10% from the measured ones, and within 25% four times in five, though small ones can be far off."}, "notes": ["The gradients are for atoms at rest. Vzz is the tensor's principal value of largest size. A coupling is the size of eQVzz/h, for the isotope's tabulated quadrupole moment Q (Stone, IAEA, INDC(NDS)-0833, 2021).", "Spin–orbit coupling is left out, which can move the gradients at and beside Tl. In our tests it moved some heavy elements' by next to nothing, and Bi's in Bi₂Se₃ by over half.", "We haven't compared a gradient at Tl with measurement, so the known error doesn't cover it.", "The remaining notes are on the crystal's structure and ground state.", "The gap in r²SCAN is typically 20 to 30% too narrow, by our tests."], "caution": "Some of these results are doubtful; see the notes after them.", "structure": {"cell": {"a": 4.809, "c": 15.509}, "sites": [["Li", "3a", 0, 0, 0], ["Tl", "3b", 0, 0, 0.5], ["C", "6c", 0, 0, 0.2509], ["O", "18f", 0.0243, 0.2786, 0.7489]], "relaxed_in": "r²SCAN", "starting_structure": "a calculated one from the Alexandria database"}, "values": {"sites": {"Li": {"Vzz_1e21_V_per_m2": -0.045, "asymmetry": 0.0, "Vzz_axis": "along c", "isotope": "7Li", "quadrupole_coupling_size_MHz": 0.044, "highest_NQR_line_MHz": 0.022}, "Tl": {"Vzz_1e21_V_per_m2": -2.67, "asymmetry": 0.0}, "C": {"Vzz_1e21_V_per_m2": 2.91, "asymmetry": 0.0}, "O": {"Vzz_1e21_V_per_m2": 11.8, "asymmetry": 0.9, "isotope": "17O", "quadrupole_coupling_size_MHz": 7.3, "highest_NQR_line_MHz": 1.96}}}, "ground_state": {"method": "r²SCAN", "program": "dft", "energy_above_hull_meV_per_atom": 0, "magnetic_order": "none"}, "notes_on_the_results": {"notes": ["Where the asymmetry is near 1, Vzz's sign and axis say little."]}, "run_times": {"this_property": ["r²SCAN single point with electric field gradients (10 atoms, 432 k-points): 14 s on 4 vCPUs (Intel Xeon)."]}}